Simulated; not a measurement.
{"formula": "SrGaF5", "space_group": "P2_12_12_1", "property": "band gap", "method": {"name": "HSE06, without phonons or spin–orbit coupling, but for the values that name the coupling", "program": "dft"}, "notes": ["Coordinates of k are in the reciprocal axes of the conventional cell."], "values": {"band_gap_eV": 8.39, "gap_type": "direct", "valence_top_at": "Γ", "conduction_bottom_at": "Γ", "least_direct_gap_eV": 8.39, "band_gap_with_spin_orbit_eV": 8.39}, "structure": {"cell": {"a": 4.999, "b": 5.457, "c": 13.466}, "sites": [["Sr", "4a", 0.2445, 0.1486, 0.1571], ["Ga", "4a", 0.1881, 0.1407, 0.4101], ["F", "4a", 0.0363, 0.8708, 0.4707], ["F", "4a", 0.061, 0.8555, 0.018], ["F", "4a", 0.0707, 0.64, 0.1921], ["F", "4a", 0.099, 0.0503, 0.8263], ["F", "4a", 0.1705, 0.5786, 0.8547]], "relaxed_in": "r²SCAN", "starting_structure": "a guess, made by putting other elements into another crystal's structure, and relaxing or resizing it with learned potentials"}, "ground_state": {"method": "r²SCAN", "program": "dft", "energy_above_hull_meV_per_atom": 16, "band_gap_eV": 6.93, "magnetic_order": "none"}, "notes_on_the_results": {"notes": ["The valence bands are as high at a point near k = (0.08, 0, 0), to within 0.01 eV.", "Spin–orbit coupling doesn't change the gap in r²SCAN on this structure, and so is taken not to change HSE06's.", "The remaining notes are on the crystal's structure and ground state.", "The crystal lies 16 meV per atom above another structure of this formula, one built by analogy with a form of SrAlF₅, in space group P2_1/c."], "on_the_method": {"known_error": "In our tests on 19 halides to which it gave over 6 eV, HSE06 was 2 eV narrower than the measured gap on average."}}, "run_times": {"this_property": ["HSE06 single point with band energies (28 atoms, 18 k-points, bands at 7 k-points): 39 s on 16 vCPUs (AMD EPYC).", "r²SCAN+SOC single point with band energies (28 atoms, 36 k-points, with a search for the band edges over many further k-points): 2.1 min on 16 vCPUs (AMD EPYC).", "Together these used 45 vCPU-minutes.", "Of these, the runs added for a study of the band edges with spin–orbit coupling (methods run: r²SCAN+SOC) used 34 vCPU-minutes.", "A calculation may also rest on runs that weren't added for it."]}}